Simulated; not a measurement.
{"formula": "BaCaCu2P2", "space_group": "P-3m1", "property": "electric field gradients and quadrupole couplings", "method": {"name": "r²SCAN", "program": "dft", "known_error": "In our tests on 74 crystals, 83 quadrupole couplings of various elements lay typically 10% from the measured ones, and within 25% four times in five, though small ones can be far off."}, "notes": ["The gradients are for atoms at rest. Vzz is the tensor's principal value of largest size. A coupling is the size of eQVzz/h, for the isotope's tabulated quadrupole moment Q (Stone, IAEA, INDC(NDS)-0833, 2021)."], "caution": "Some of these results are doubtful; see the notes after them.", "structure": {"cell": {"a": 4.097, "c": 8.537}, "sites": [["Ba", "1a", 0, 0, 0], ["Ca", "1b", 0, 0, 0.5], ["Cu", "2d", "1/3", "2/3", 0.2768], ["P", "2d", "1/3", "2/3", 0.7261]], "relaxed_in": "r²SCAN", "starting_structure": "a calculated one from the Open Quantum Materials Database"}, "values": {"sites": {"Ba": {"Vzz_1e21_V_per_m2": -11.7, "asymmetry": 0.0, "isotope": "137Ba", "quadrupole_coupling_size_MHz": 67.0, "highest_NQR_line_MHz": 33.5}, "Ca": {"Vzz_1e21_V_per_m2": -0.45, "asymmetry": 0.0, "isotope": "43Ca", "quadrupole_coupling_size_MHz": 0.449, "highest_NQR_line_MHz": 0.096}, "Cu": {"Vzz_1e21_V_per_m2": 11.6, "asymmetry": 0.0, "Vzz_axis": "along c", "isotope": "63Cu", "quadrupole_coupling_size_MHz": 61.7, "highest_NQR_line_MHz": 30.8}, "P": {"Vzz_1e21_V_per_m2": -1.99, "asymmetry": 0.0}}}, "ground_state": {"method": "r²SCAN", "program": "dft", "energy_above_hull_meV_per_atom": 5, "magnetic_order": "none"}, "notes_on_the_results": {"notes": ["By Löwdin's projections, Cu's d orbitals hold 9.74 electrons, and dxy + dx²−y² − (dxz + dyz)/2 − dz² is −0.03, with z along the axis of Vzz. These counts move charge from anions to cations, so they compare only between sites with like neighbours, and to about 0.03 electron. A positive imbalance makes Vzz more positive, but uneven p orbitals, which aren't counted, often outweigh it.", "At Ba, Ca and P, a coarser mesh of k-points may change the gradient by up to a quarter, or by 0.04 × 10²¹ V/m² where it is small."]}, "run_times": {"this_property": ["r²SCAN single point with electric field gradients (6 atoms, 4,000 k-points): 12 s on 16 vCPUs (AMD EPYC).", "r²SCAN single point with electric field gradients (6 atoms, 1,944 k-points): 23 s on 4 vCPUs (AMD EPYC).", "r²SCAN single point (6 atoms, 882 k-points): 22 s on 4 vCPUs (AMD EPYC).", "Together these used 6.2 vCPU-minutes."]}}